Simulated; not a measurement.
{"formula": "Ho3CuSiSe7", "space_group": "P6_3", "property": "electric field gradients and quadrupole couplings", "method": {"name": "r²SCAN", "program": "our DFT code", "known_error": "In our tests on 74 crystals, 83 quadrupole couplings of various elements lay typically 10% from the measured ones, and within 25% four times in five, though small ones can be far off."}, "notes": ["The gradients are for atoms at rest. Vzz is the tensor's principal value of largest size. A coupling is the size of eQVzz/h, for the isotope's tabulated quadrupole moment Q (Stone, IAEA, INDC(NDS)-0833, 2021). A site's number counts its element's sites in the structure's order.", "Any hyperfine field from the 4f moments of Ho is left out.", "The remaining notes are on the crystal's structure and ground state.", "Ho is calculated as trivalent, with its 4f electrons held in the core, so their moment and levels are left out. Its PAW file is pslibrary's, regenerated with an added f projector that was set by agreement with VASP.", "r²SCAN puts Cu's and Ag's filled d levels too high, so such a compound's gap is typically 0.6 to 1.1 eV too narrow, and can close."], "caution": "Some of these results are doubtful; see the notes after them.", "structure": {"cell": {"a": 10.226, "c": 6.039}, "sites": [["Ho", "6c", 0.1373, 0.357, 0], ["Cu", "2a", 0, 0, 0.4378], ["Si", "2b", "1/3", "2/3", 0.5903], ["Se", "2b", "1/3", "2/3", 0.2162], ["Se", "6c", 0.0996, 0.5762, 0.7439], ["Se", "6c", 0.1034, 0.2617, 0.4575]], "relaxed_in": "r²SCAN", "starting_structure": "a calculated one from the Materials Project"}, "values": {"sites": {"Ho": {"Vzz_1e21_V_per_m2": null}, "Cu": {"Vzz_1e21_V_per_m2": 8.23, "asymmetry": 0.0, "Vzz_axis": "along c", "isotope": "63Cu", "quadrupole_coupling_size_MHz": 43.8, "highest_NQR_line_MHz": 21.9}, "Si": {"Vzz_1e21_V_per_m2": -0.59, "asymmetry": 0.0}, "Se1": {"Vzz_1e21_V_per_m2": 24.7, "asymmetry": 0.0}, "Se2": {"Vzz_1e21_V_per_m2": 24.4, "asymmetry": 0.14}, "Se3": {"Vzz_1e21_V_per_m2": 5.13, "asymmetry": 0.83}}}, "ground_state": {"method": "r²SCAN", "program": "our DFT code", "energy_above_hull_meV_per_atom": 8, "magnetic_order_without_4f_moments": "none"}, "notes_on_the_results": {"notes": ["In 10²¹ V/m², Vzz comes out as −10.7 (asymmetry 0.61) at Ho. That isn't given as a value, since the 4f electrons are frozen as a round shell, which leaves out their own gradient.", "By Löwdin's projections, Cu's d orbitals hold 9.78 electrons, and dxy + dx²−y² − (dxz + dyz)/2 − dz² is −0.09, with z along the axis of Vzz. These counts move charge from anions to cations, so they compare only between sites with like neighbours, and to about 0.03 electron. A positive imbalance makes Vzz more positive, but uneven p orbitals, which aren't counted, often outweigh it.", "Where the asymmetry is near 1, Vzz's sign and axis say little."]}, "run_times": {"this_property": ["Our DFT code, r²SCAN single point with electric field gradients (24 atoms, 96 k-points): 29 s on 16 vCPUs (AMD EPYC).", "Our DFT code, r²SCAN single point (24 atoms, 96 k-points): 35 s on 16 vCPUs (AMD EPYC).", "Together these used 17 vCPU-minutes."]}}